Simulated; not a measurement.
{"formula": "Ca2TaMoO6", "space_group": "P2_1/c", "property": "lattice thermal conductivity", "of": {"temperature_K": 300}, "method": {"name": "the phonons' Boltzmann equation with three-phonon, four-phonon and isotope scattering but none by spins, and wave-like tunnelling between branches, on forces from r²SCAN+U", "program": "The DFT code, phono3py 4.13 and FourPhonon 1.3, with our own scripts for the force constants", "known_error": "In our test of r²SCAN near 300 K on 44 crystals that are bonded in three dimensions, it lay typically 13% above single crystals' measured values and 50% above polycrystals', and one in ten was off by a factor of 2. None of those was a metal or a magnet, or held hydrogen."}, "notes": ["The crystal is taken as perfectly ordered, and any mixing of its elements on one kind of site, as in a solid solution, would usually lower the conductivity, and greatly if their masses differ widely.", "The conductivity is a mean over directions, for the perfect lattice as it is at 0 K, whether or not that survives to this temperature.", "The force constants were fitted to the forces in 70 randomly displaced supercells, with Born charges found by perturbation theory with PBEsol+U, on the crystal as relaxed in that, with a U of 4.38 eV on Mo.", "The forces are those of the antiferromagnetic state that was calculated, at 0 K. Heat that the spins carry is left out, and so is their scattering of phonons. That scattering would lower the lattice's part, above all where the spins are disordered. In our test at 300 K, MnF₂, MnO and MnTe, and NiO and Fe₂O₃ with a U, came out at 0.7 to 1.4 times their measured conductivities, but Cr₂O₃ at 3.4 times.", "The strongest bonds set the cubic forces' share, which says little of a loosely held atom.", "The carriers' medians are weighted by the heat that each mode carries, and that of the free path needn't be the product of the other two. These medians follow whichever modes still carry the heat, so more scattering can raise them.", "Branches are counted from the lowest at each wavevector.", "The phonons' mesh has 315 wavevectors, and a listed mode's share of the heat is that of all its equivalent wavevectors together. The modes nearest Γ also stand for the longer waves that the mesh misses, so their shares, and those of the lowest frequencies, depend on the mesh.", "Tunnelling between branches is in the conductivity, and is left out of the shares of the heat and of the medians.", "The heat capacity and the diffusivity too are the vibrations' alone.", "Wavevectors q are in the reciprocal axes of the conventional cell.", "The values leave out spin–orbit coupling.", "The remaining notes are on the crystal's structure and ground state.", "The gap in r²SCAN+U may be too narrow, but a U on Mo or W can also open a gap in a crystal that is really a metal.", "r²SCAN+U can choose the wrong magnetic order, or give one to a crystal that really has none."], "caution": "The crystal's structure or ground state is in some doubt; see the notes after the results.", "structure": {"cell": {"a": 5.488, "b": 5.68, "c": 9.567, "beta": 124.73}, "sites": [["Ca", "4e", 0.2342, 0.0529, 0.7476], ["Mo", "2a", 0, 0, 0], ["Ta", "2d", 0.5, 0, 0.5], ["O", "4e", 0.1592, 0.1931, 0.4517], ["O", "4e", 0.2532, 0.7122, 0.4434], ["O", "4e", 0.3595, 0.0376, 0.2585]], "relaxed_in": "r²SCAN+U (U = 2.7 eV on Mo)", "starting_structure": "a guess, made by putting other elements into a known structure and scaling its cell"}, "values": {"conductivity_W_per_m_K": 6.5, "conductivity_by_axis_W_per_m_K": {"a": 6.5, "b": 6.1, "c": 6.5}, "principal_conductivities_W_per_m_K": [6.1, 6.4, 7.0], "isotopically_pure_conductivity_W_per_m_K": 6.5, "conductivity_in_100_nm_grains_W_per_m_K": 4.4, "conductivity_by_axis_within_one_100_nm_grain_W_per_m_K": {"a": 4.4, "b": 4.2, "c": 4.3}, "frequency_below_which_heat_is_carried_in_100_nm_grains_cm-1": {"50%": 84, "90%": 291}, "percent_of_heat_by_the_lowest_three_branches_in_100_nm_grains": 61, "lattice_thermal_diffusivity_mm2_per_s": 2.4, "isochoric_heat_capacity_MJ_per_m3_K": 2.66, "heat_carriers": {"median_free_path_nm": 43, "median_speed_km_per_s": 3.3, "median_lifetime_ps": 11, "percent_of_heat_capacity_that_carries_half_the_heat": 0.57}, "frequency_below_which_heat_is_carried_cm-1": {"50%": 68, "90%": 219}, "percent_of_heat_by_frequency_cm-1": {"0 to 50": 26, "50 to 100": 48, "100 to 150": 10, "150 to 200": 5, "200 to 250": 3, "250 to 300": 2, "300 to 350": 2, "over 350": 4}, "percent_of_heat_by_branch": {"1": 26, "2": 24, "3": 23, "4": 4, "5": 4, "6": 1, "7 to 60": 18}, "modes_that_carry_the_most_heat": [{"branch": 3, "at": "q = (1/9, 0, 0)", "equivalent_wavevectors": 2, "frequency_cm-1": 54, "speed_km_per_s": 6.3, "lifetime_ps": 26, "percent_of_heat": 3.3}, {"branch": 3, "at": "q = (0, 0, 1/5)", "equivalent_wavevectors": 2, "frequency_cm-1": 61, "speed_km_per_s": 6.9, "lifetime_ps": 20, "percent_of_heat": 3.0}, {"branch": 3, "at": "q = (0, 1/7, 0)", "equivalent_wavevectors": 2, "frequency_cm-1": 59, "speed_km_per_s": 6.8, "lifetime_ps": 18, "percent_of_heat": 3.0}, {"branch": 3, "at": "q = (1/9, 0, −1/5)", "equivalent_wavevectors": 2, "frequency_cm-1": 50, "speed_km_per_s": 6.3, "lifetime_ps": 25, "percent_of_heat": 2.9}, {"branch": 2, "at": "q = (1/9, 0, 0)", "equivalent_wavevectors": 2, "frequency_cm-1": 34, "speed_km_per_s": 4.0, "lifetime_ps": 54, "percent_of_heat": 2.8}, {"branch": 1, "at": "q = (1/9, 0, −1/5)", "equivalent_wavevectors": 2, "frequency_cm-1": 28, "speed_km_per_s": 4.0, "lifetime_ps": 59, "percent_of_heat": 2.8}, {"branch": 3, "at": "q = (1/9, 1/7, 0)", "equivalent_wavevectors": 4, "frequency_cm-1": 80, "speed_km_per_s": 6.3, "lifetime_ps": 12, "percent_of_heat": 2.6}, {"branch": 3, "at": "q = (0, 1/7, 1/5)", "equivalent_wavevectors": 4, "frequency_cm-1": 80, "speed_km_per_s": 6.1, "lifetime_ps": 11, "percent_of_heat": 2.2}], "heat_capacity_weighted_anharmonic_linewidth_percent_of_frequency": 1.9, "cubic_forces_at_classical_thermal_displacements_percent_of_harmonic": 15, "four_phonon_percent_of_heat_carrying_phonons_scattering": 8, "tunnelling_percent_of_conductivity": 8}, "ground_state": {"method": "r²SCAN+U", "program": "dft", "energy_above_hull_meV_per_atom": 0, "magnetic_order": "antiferromagnetic"}, "notes_on_the_results": {"notes": ["The direction of the lowest principal value lies along b.", "The conductivity would be 9% higher without four-phonon scattering, and unchanged in the relaxation-time approximation.", "Our own correction for the longest sound waves, which phono3py's mesh samples poorly, gives 17% of the conductivity.", "The grains' walls are taken to scatter every phonon. The conductivity in grains includes 0.52 W/(m K) of tunnelling, which was calculated again with the walls' scattering added to the modes' widths. The values by axis within one grain include tunnelling.", "Tunnelling isn't calculated again for the mean values without four-phonon scattering and with one isotope of each element, but is held at 0.52 W/(m K).", "By the fitted force constants, the lowest optical mode at Γ is 94 cm⁻¹, moving the atoms mostly along a, with 59% of its kinetic energy on Ta, 18% on O, 13% on Ca and 11% on Mo; and the lowest mode of the waves that double the cell, at q = (0, 0, 1/2), is 65 cm⁻¹, moving the atoms mostly along a, with 45% of its kinetic energy on Ta, 21% on O, 19% on Mo and 15% on Ca. A mode can be low because its atoms are heavy, so these shares needn't show which atom is held most loosely.", "A separate calculation of its harmonic spectrum, by frozen waves, found no imaginary mode at its own wavevectors.", "The remaining notes are on the crystal's structure and ground state.", "In rougher runs, whose k-points may differ, another magnetic order lies only 0.2 meV per Mo below the one that is given, and has a gap in r²SCAN+U that is about 0.3 eV wider."]}, "run_times": {"this_property": ["Drawing of randomly displaced supercells: 2 s on 4 vCPUs (AMD EPYC).", "r²SCAN+U single point, 74 runs (spin-polarised): from 14 s (60 atoms, 2×2×2 k-mesh) to 86 s (100 atoms, 6 k-points) on 16 vCPUs, summing to 46 min.", "PBEsol+U single point (20 atoms, 36 k-points, spin-polarised): 27 s on 4 vCPUs (Intel Xeon).", "PBEsol+U single point (20 atoms, 160 k-points, spin-polarised): 34 s on 16 vCPUs (Intel Xeon).", "PBEsol+U relaxation (20 atoms, 36 k-points, spin-polarised, 6 steps): 17 s on 16 vCPUs (Intel Xeon).", "PBEsol+U single point with band energies, 3 runs (20 atoms, 160 k-points, spin-polarised): from 26 s (bands at 17 k-points) to 55 s (bands at 146 k-points) on 16 vCPUs (Intel Xeon), summing to 2.2 min.", "PBEsol+U DFPT permittivity and Born charges with their ground state (20 atoms, 72 k-points, further k-points of its own for the field's response, spin-polarised): 91 s on 16 vCPUs (AMD EPYC).", "phono3py and FourPhonon, phonon Boltzmann transport with three-phonon scattering and randomly sampled four-phonon processes, after a fit of force constants to given forces (20 atoms, 315 three-phonon q-points): 5.4 min on 16 vCPUs (AMD EPYC).", "Together these used 15 vCPU-hours."]}}